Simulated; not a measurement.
{"formula": "TlCo2S2", "space_group": "I4/mmm", "property": "optical response and colour of a metal", "method": {"name": "r²SCAN", "program": "dft", "known_error": "In our tests on 21 metals, its reflectance near 633 nm missed the measured one by 4 percentage points in the median, but by 19 to 28 in copper, TiN and AuAl₂, and in an earlier test by 38 in VN."}, "notes": ["The spectrum is that of independent particles, without local fields or spin–orbit coupling. The free electrons' damping isn't calculated, but taken as 0.1 eV. The transitions between bands are smeared by 0.1 eV, and their lifetimes, which would smooth peaks and dips, are left out.", "A reflectance is a flat surface's at normal incidence, and the colour is that of its mirror reflection in daylight. They and ε are means over polarisations. The film is free-standing and has that mean ε, and the sunlight is AM1.5G. The sphere is far smaller than the wavelength, and a value for a range is a mean over photon energy.", "These are the figures of the magnetic order that is given, and can change much with that order. The plasma energy and colour can be far off if the moments are false.", "The lowest plasmon is taken as the first energy at which ε₁ rises through zero with an ε₂ under 2, or under 5 if that zero is sharp. The strongest peak of energy loss can lie far higher.", "The remaining notes are on the crystal's structure and ground state.", "r²SCAN can give a metal moments that are too large, or that the real one lacks, and can choose the wrong order.", "r²SCAN puts the magnetic metals Cr, Fe and Co too low in energy beside many of their compounds, so this crystal's energy above the hull may be too high."], "caution": "The crystal's structure or ground state is in some doubt; see the notes after the results.", "values": {"unscreened_plasma_energy_of_free_electrons_eV": 2.2, "least_unscreened_plasma_energy_over_polarisations_eV": 0.32, "polarisation_of_plasmon_and_onset": "across c", "lowest_plasmon_eV": 0.67, "interband_onset_eV": null, "width_of_clear_window_above_plasmon_eV": 0.02, "reflectance_percent": {"450 nm": 30, "550 nm": 43, "633 nm": 40, "650 nm": 38}, "permittivity_at_633_nm": {"ε1": 13, "ε2": 11}, "interband_ε2": {"0.5 eV": 0.62, "0.75 eV": 1.3, "1 eV": 5.4, "1.25 eV": 6.2, "1.5 eV": 5.3, "2 eV": 12, "3 eV": 7.2, "5 eV": 8.5}, "colour_CIELAB": {"L*": 70, "a*": -5, "b*": 13, "C*": 14}, "sunlight_absorbed_by_an_opaque_piece_percent": 65, "daylight_through_a_10_nm_film_percent": 33, "width_of_hyperbolic_range_eV": 0.31, "absorption_of_a_small_sphere_in_water_um2_per_um3": {"400 to 700 nm": 14, "700 to 1350 nm": 3.8}, "mean_interband_ε2_from_800_to_2500_nm": 4.0}, "structure": {"cell": {"a": 3.656, "c": 14.092}, "sites": [["Tl", "2a", 0, 0, 0], ["Co", "4d", 0, 0.5, 0.25], ["S", "4e", 0, 0, 0.3514]], "relaxed_in": "r²SCAN", "starting_structure": "a measured one from the Crystallography Open Database"}, "ground_state": {"method": "r²SCAN", "program": "dft", "energy_above_hull_meV_per_atom": 54, "magnetic_order": "antiferromagnetic"}, "notes_on_the_results": {"notes": ["The free electrons' plasma energy is 2.20 eV (2.7 across c and 0.3 along c). The plasmon is given for light polarised across c, where the crystal conducts best. With the transitions between bands, the lowest plasmon lies at 0.67 eV, where that polarisation's ε₁ rises through zero and ε₂, with the free electrons' part, is 3.2. With such a loss a zero counts only if its width is under a fifth of its energy, and this one's width is 0.11 eV, which depends on the assumed damping. By axis, the lowest plasmons are: 0.67 eV across c and none under 8 eV (a zero at 5.87 eV is too damped) along c.", "Up to 8 eV, the mean ε₂ of the transitions between bands has local peaks of 7.9 at 1.2 eV, 15 at 2.2 eV, 8.8 at 5.2 eV and 8.3 at 6.7 eV. For light polarised across c, the ε₂ of the transitions between bands is already over 1 at 0.3 eV, the lowest energy that is looked at, so no onset is given. But it falls under 1 higher up. Counting only energies below 5 eV, it stays there longest from 0.48 eV, and that stretch ends at 0.69 eV. It stays under 1 from the plasmon up to 0.69 eV, which is a clear window of 0.02 eV, less than the transitions are smeared by.", "At 633 nm, depending on the polarisation, it reflects 38% across c and 42% along c, a contrast of 4 points.", "Between 0.5 and 5 eV, a small sphere of it in water absorbs with its most prominent peak at 0.62 eV, where its cross-section for each volume is 13 μm² per μm³ and ε is −3.3 + 3.5i for the polarisation that absorbs most. By 5 eV that cross-section has risen further, to 31. The sphere's plasmon needs ε₁ near −3.5 and a small ε₂.", "From 0.3 eV, the lowest energy that is looked at, to 0.61 eV the crystal is hyperbolic: ε₁ is negative for one polarisation and positive for another, and in both larger in size than ε₂. The loss matters least at 0.48 eV, where ε is −18 + 7.2i across c and 9.5 + 0.63i along c. Its upper end is set by the negative ε₁, and just beyond it ε is −3.3 + 3.5i across c.", "The remaining notes are on the crystal's structure and ground state.", "Its cell's c ends 9% longer than in the measured structure from which it began, which is beyond the usual error."]}, "run_times": {"this_property": ["r²SCAN single point with independent-particle optics (10 atoms, 484 k-points, 75 empty bands, spin-polarised): 8.5 min on 16 vCPUs (AMD EPYC)."]}}